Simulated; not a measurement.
{"formula": "BaCa(O2)2", "space_group": "P-1", "property": "infrared spectrum", "method": {"name": "r²SCAN, from the harmonic vibrations at Γ and the Born charges", "program": "dft", "known_error": "In our tests of r²SCAN on 200 measured infrared and Raman lines of 41 crystals, half of the frequencies were within 1.6% and nine in ten within 7%, soft ones worst, but no intensity was compared with a measurement."}, "notes": ["By symmetry, the optical modes are 6Ag, seen in Raman spectra alone; and 9Au, seen in infrared spectra alone.", "Only a few kinds of bond are examined in naming a mode's motion, so it may also stretch others.", "The lines are at their harmonic, transverse frequencies. Stability away from Γ wasn't calculated. Intensities are areas, averaged over directions and for a mole of the formula as it's written. A relative one has the largest as 100, and is null where symmetry forbids the line. Only the main shares of the kinetic energy are given.", "The remaining notes are on the crystal's structure and ground state.", "The gap in r²SCAN is typically 20 to 30% too narrow, by our tests."], "caution": "Some of these results are doubtful; see the notes after them.", "structure": {"cell": {"a": 3.963, "b": 4.114, "c": 5.643, "alpha": 88.51, "beta": 87.45, "gamma": 80.05}, "sites": [["Ba", "1a", 0, 0, 0], ["Ca", "1h", 0.5, 0.5, 0.5], ["O", "2i", 0.0641, 0.1594, 0.4968], ["O", "2i", 0.4251, 0.4318, 0.8997]], "relaxed_in": "r²SCAN", "starting_structure": "a calculated one from the Open Quantum Materials Database"}, "values": {"infrared_active_lines": 9, "strongest_line_cm-1": 238, "its_intensity_km_per_mol": 360, "total_intensity_km_per_mol": 1922, "highest_polar_longitudinal_frequency_cm-1": 457, "lines": [{"frequency_cm-1": 97, "symmetry": "Au", "relative_intensity": 5, "raman_active": false, "kinetic_energy": "Ca 59%, Ba 25%, O 16%"}, {"frequency_cm-1": 119, "symmetry": "Au", "relative_intensity": 42, "raman_active": false, "kinetic_energy": "O 50%, Ba 36%"}, {"frequency_cm-1": 122, "symmetry": "Au", "relative_intensity": 16, "raman_active": false, "kinetic_energy": "O 40%, Ba 31%, Ca 29%"}, {"frequency_cm-1": 140, "symmetry": "Au", "relative_intensity": 95, "raman_active": false, "kinetic_energy": "O 59%, Ca 38%", "motion": "shifts O₂ groups"}, {"frequency_cm-1": 184, "symmetry": "Ag", "relative_intensity": null, "raman_active": true, "kinetic_energy": "O 100%", "motion": "turns O₂ groups"}, {"frequency_cm-1": 204, "symmetry": "Au", "relative_intensity": 90, "raman_active": false, "kinetic_energy": "O 79%", "motion": "shifts O₂ groups"}, {"frequency_cm-1": 233, "symmetry": "Au", "relative_intensity": 52, "raman_active": false, "kinetic_energy": "O 71%, Ca 24%", "motion": "shifts O₂ groups"}, {"frequency_cm-1": 238, "symmetry": "Au", "relative_intensity": 100, "raman_active": false, "kinetic_energy": "O 68%, Ca 28%", "motion": "shifts O₂ groups"}, {"frequency_cm-1": 254, "symmetry": "Au", "relative_intensity": 37, "raman_active": false, "kinetic_energy": "O 84%", "motion": "shifts O₂ groups"}, {"frequency_cm-1": 254, "symmetry": "Ag", "relative_intensity": null, "raman_active": true, "kinetic_energy": "O 100%", "motion": "turns O₂ groups"}, {"frequency_cm-1": 276, "symmetry": "Ag", "relative_intensity": null, "raman_active": true, "kinetic_energy": "O 100%", "motion": "turns O₂ groups"}, {"frequency_cm-1": 322, "symmetry": "Ag", "relative_intensity": null, "raman_active": true, "kinetic_energy": "O 100%", "motion": "turns O₂ groups"}, {"frequency_cm-1": 357, "symmetry": "Au", "relative_intensity": 97, "raman_active": false, "kinetic_energy": "O 54%, Ca 45%"}, {"frequency_cm-1": 898, "symmetry": "Ag", "relative_intensity": null, "raman_active": true, "kinetic_energy": "O 100%", "motion": "stretches O–O"}, {"frequency_cm-1": 930, "symmetry": "Ag", "relative_intensity": null, "raman_active": true, "kinetic_energy": "O 100%", "motion": "stretches O–O"}]}, "ground_state": {"method": "r²SCAN", "program": "dft", "energy_above_hull_meV_per_atom": 72, "magnetic_order": "none"}, "notes_on_the_results": {"notes": ["The second strongest line, at 357 cm⁻¹, is 97% as strong as the strongest, so a small error could make them change places.", "The Born charges, as means over directions and each element's atoms, are 2.74 for Ba, 2.54 for Ca and −1.32 for O."]}, "run_times": {"this_property": ["r²SCAN DFPT Γ-point phonons, permittivity and Born charges with their ground state (6 atoms, 100 k-points, further k-points of its own for the field's response): 18 s on 16 vCPUs (AMD EPYC)."]}}